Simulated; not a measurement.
{"formula": "Pt6AuB3", "space_group": "P1", "property": "plasma frequency and Fermi velocity", "method": {"name": "r²SCAN", "program": "The DFT code and BoltzTraP2 26.3.1", "known_error": "In our tests on 28 metals, its plasma frequencies missed the measured ones by 13% in the median and were mostly too high, most of all in the magnets Fe and FeSn, at 1.7 and 2.6 times the measured."}, "notes": ["BoltzTraP2 interpolated the bands from 2162 irreducible k-points. The sums over the Fermi surface are at 300 K, without spin–orbit coupling. The plasma frequency is Drude's, unscreened. All electrons are taken to have one mean free path λ, which isn't calculated. Correlations that make electrons heavier are left out."], "values": {"plasma_frequency_eV": 3.54, "rms_fermi_velocity_1e5_m_per_s": 4.42, "resistivity_times_mean_free_path_1e-16_ohm_m2": 18.8, "lowest_plasma_frequency_eV": 3.42, "highest_plasma_frequency_eV": 3.75, "resistivity_times_mean_free_path_along_best_axis_1e-16_ohm_m2": 16.9, "resistivity_times_mean_free_path_along_worst_axis_1e-16_ohm_m2": 20.5}, "structure": {"cell": {"a": 5.578, "b": 5.623, "c": 5.608, "alpha": 65.4, "beta": 60.45, "gamma": 85.13}, "sites": [["Pt", "1a", 0, 0, 0], ["Pt", "1a", 0.0196, 0.0861, 0.4556], ["Pt", "1a", 0.0408, 0.5185, 0.5806], ["Pt", "1a", 0.3961, 0.4545, 0.8413], ["Pt", "1a", 0.4998, 0.992, 0.5016], ["Pt", "1a", 0.7465, 0.4932, 0.201], ["Au", "1a", 0.497, 0.9361, 0.0166], ["B", "1a", 0.1085, 0.7413, 0.7768], ["B", "1a", 0.3604, 0.3828, 0.2594], ["B", "1a", 0.7638, 0.6979, 0.4427]], "relaxed_in": "r²SCAN", "starting_structure": "a calculated one from the Alexandria database"}, "ground_state": {"method": "r²SCAN", "program": "dft", "energy_above_hull_meV_per_atom": 94, "magnetic_order": "none"}, "notes_on_the_results": {"notes": ["The plasma frequency is 3.75 eV at 21° from c, 3.45 at 9° from b and 3.42 at 8° from the normal to the bc plane, with a root mean square of 3.54. On their own k-mesh, these sums have 0.34 states per eV and atom at the Fermi level.", "The resistivity times λ is 16.9 × 10⁻¹⁶ Ω m² at 11° from c, 19.5 at 16° from the normal to the bc plane and 20.5 at 9° from the normal to the ac plane, with a harmonic mean of 18.8."]}, "run_times": {"this_property": ["r²SCAN single point with band energies, 6 runs (10 atoms, 7×7×7 k-mesh): from 23 s (bands at 290 k-points) to 50 s (bands at 1,081 k-points) on 16 vCPUs, summing to 3.2 min.", "BoltzTraP2, band interpolation and Boltzmann transport, 3 runs (10 atoms, 4 bands): from 4 s (290 irreducible k-points) to 20 s (2,162 irreducible k-points) on 4 vCPUs (AMD EPYC), summing to 29 s.", "Together these used 54 vCPU-minutes."]}}